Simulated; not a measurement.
{"material": "amorphous Sc₀.₉Sr₀.₁O₁.₄₅ on Si", "family": "amorphous insulators on silicon, germanium and other cubic channels", "design": {"channel": "Si", "host": "Sc", "guest": "Sr", "share": 0.1, "nitrogen": 0}, "what": "one periodic stack of amorphous Sc₀.₉Sr₀.₁O₁.₄₅ and Si(001), with two interfaces", "formula": "Sc44Sr5O87Si88", "method": "A stack is periodic, with two abrupt interfaces on Si(001), and has no native oxide, interlayer, hydrogen or fixed charge. The insulator has just enough extra anions to take the electrons of the faces' cut bonds. The insulator was melted and quenched between the faces by the learned potential PET-MAD, with every mass set to 25 u, under restraints that keep the channel whole, its back bonds free of anions, the anions apart and the film unpolarised. Then r²SCAN relaxed it for up to about eight steps at one k-point, with the channel's inner planes held, and lined up the two sides by the potentials at their atoms. The insulator's edges are medians over 6 cells of the glass alone, which PET-MAD quenched and r²SCAN relaxed. They are from PBE0 with 1/ε∞ of exact exchange, in one snapshot of PET-MAD's zero-point and 300 K vibrations. The channel's edges are HSE06's at r²SCAN's lattice, with the valence edge raised as spin–orbit coupling raises r²SCAN's. The code is our DFT code, but for the channel's lattice and spin–orbit shift and the glass's ε∞, which are VASP's.", "check_against_measurements": {"summary": "This method failed its check, against internal photoemission from one group on 12 channels and photoemission from seven groups on silicon. Between channels, a change in the insulator's conduction edge over the channel's valence edge was 0.68 eV off (root mean square), where 0.5 was allowed and predicting no change gives 0.70. A change of insulator was 0.69 eV off for electrons, against 0.64, and 0.87 for holes, against 0.92. Without silica, both were about twice as far off as predicting no change. Against internal photoemission, the conduction edges of insulators other than silica lay 0.5 eV too low on silicon, on average, and 0.5 eV too high on germanium. Barriers for holes were 0.7 eV too high on average, and Al₂O₃'s and HfO₂'s on silicon 0.9 to 2.3 eV too high. Nine of the alloy channels weren't compared, SiGe among them. The channel's gap, which the barrier for electrons subtracts, is unchecked, as are the density, the permittivity and the bonds.", "properties": {}}, "caveats": ["The potential feels no long-range field, and it sets where the ions near the interface end up, and so the interface's dipole. Melting eight pairs again in r²SCAN moved their mean barriers by up to 0.7 eV, and the standard errors leave that out.", "A stack has a gap if r²SCAN gives it over 0.3 eV at its one k-point. The others are averaged in, and the mean is unsound if they are the majority.", "By our own rule, a cell is partly crystallised if its cations' strongest Bragg peak is over half a perfect crystal's. Glassy ones have 0.15 to 0.4 of it, and some lie between.", "The hybrid's gaps of these glasses can miss those of real films by about 2 eV either way. Silica's is 9.9 eV against a measured 8.9 (Afanas'ev and Stesmans, 2000)."], "against_photoemission": "This very pair wasn't compared. In the check's Sc₂O₃ on Si, the insulator's conduction edge over the channel's valence edge is 0.33 eV below one group's measured value, and the barrier for holes is 0.51 eV above what follows from that group's gap of the insulator. This design may miss by another amount.", "this_stack": {"electron_barrier_ev": 1.771, "hole_barrier_ev": 3.024, "r2scan_gap_at_one_k_point_ev": 1.179}, "mean_of_all_stacks": {"electron_barrier_ev": 1.682, "hole_barrier_ev": 3.112, "percent_with_a_gap": 100.0}, "partly_crystallised": false, "strongest_bragg_peak_of_the_cations": 0.183, "mean_atom_of_the_channel_faces": {"bonds_to_insulator_anions": 2.0, "bonds_to_insulator_cations": 0.0, "bonds_along_the_face": 0.0, "share_with_under_four_bonds": 0.0}, "largest_force_left_ev_angstrom": 0.049, "quench_ps": 13.8, "structure_from_learned_potential": {"lattice_angstrom": [[10.88, 0.0, 0.0], [0.0, 10.88, 0.0], [0.0, 0.0, 32.019]], "sites_fractional": [["Si", 0.973, 0.984, 0.4246], ["Si", 0.2755, 0.2788, 0.4306], ["Si", 0.0122, 0.525, 0.4242], ["Si", 0.223, 0.7308, 0.4305], ["Si", 0.5262, 0.0228, 0.4242], ["Si", 0.7353, 0.2307, 0.4279], ["Si", 0.4819, 0.4869, 0.4243], ["Si", 0.7553, 0.7672, 0.4234], ["Si", 0.1259, 0.3766, 0.3859], ["Si", 0.3751, 0.1309, 0.3857], ["Si", 0.1264, 0.8779, 0.3855], ["Si", 0.3693, 0.6292, 0.3848], ["Si", 0.6257, 0.374, 0.3846], ["Si", 0.8724, 0.1281, 0.3823], ["Si", 0.6223, 0.8788, 0.3805], ["Si", 0.8695, 0.6264, 0.3818], ["Si", 0.0028, 0.2521, 0.3415], ["Si", 0.2515, 0.0025, 0.3422], ["Si", 0.0001, 0.7531, 0.3407], ["Si", 0.2488, 0.5006, 0.341], ["Si", 0.5009, 0.2504, 0.3408], ["Si", 0.7513, 0.0012, 0.3389], ["Si", 0.4963, 0.7492, 0.3407], ["Si", 0.7481, 0.4978, 0.3405], ["Si", 0.125, 0.125, 0.2973], ["Si", 0.375, 0.375, 0.2973], ["Si", 0.125, 0.625, 0.2973], ["Si", 0.375, 0.875, 0.2973], ["Si", 0.625, 0.125, 0.2973], ["Si", 0.875, 0.375, 0.2973], ["Si", 0.625, 0.625, 0.2973], ["Si", 0.875, 0.875, 0.2973], ["Si", 0.0, 0.0, 0.2548], ["Si", 0.25, 0.25, 0.2548], ["Si", 0.0, 0.5, 0.2548], ["Si", 0.25, 0.75, 0.2548], ["Si", 0.5, 0.0, 0.2548], ["Si", 0.75, 0.25, 0.2548], ["Si", 0.5, 0.5, 0.2548], ["Si", 0.75, 0.75, 0.2548], ["Si", 0.125, 0.375, 0.2124], ["Si", 0.375, 0.125, 0.2124], ["Si", 0.125, 0.875, 0.2124], ["Si", 0.375, 0.625, 0.2124], ["Si", 0.625, 0.375, 0.2124], ["Si", 0.875, 0.125, 0.2124], ["Si", 0.625, 0.875, 0.2124], ["Si", 0.875, 0.625, 0.2124], ["Si", 0.0, 0.25, 0.1699], ["Si", 0.25, 0.0, 0.1699], ["Si", 0.0, 0.75, 0.1699], ["Si", 0.25, 0.5, 0.1699], ["Si", 0.5, 0.25, 0.1699], ["Si", 0.75, 0.0, 0.1699], ["Si", 0.5, 0.75, 0.1699], ["Si", 0.75, 0.5, 0.1699], ["Si", 0.125, 0.125, 0.1274], ["Si", 0.375, 0.375, 0.1274], ["Si", 0.125, 0.625, 0.1274], ["Si", 0.375, 0.875, 0.1274], ["Si", 0.625, 0.125, 0.1274], ["Si", 0.875, 0.375, 0.1274], ["Si", 0.625, 0.625, 0.1274], ["Si", 0.875, 0.875, 0.1274], ["Si", 0.0021, 0.996, 0.0827], ["Si", 0.2521, 0.2499, 0.0838], ["Si", 0.0032, 0.4965, 0.0839], ["Si", 0.2464, 0.754, 0.0831], ["Si", 0.4988, 0.0043, 0.0825], ["Si", 0.752, 0.2471, 0.0834], ["Si", 0.4969, 0.5047, 0.0866], ["Si", 0.7513, 0.7498, 0.086], ["Si", 0.1338, 0.3781, 0.0399], ["Si", 0.373, 0.1293, 0.0373], ["Si", 0.122, 0.8694, 0.0358], ["Si", 0.3779, 0.6321, 0.0429], ["Si", 0.6194, 0.3782, 0.0455], ["Si", 0.8803, 0.1228, 0.0389], ["Si", 0.6323, 0.8775, 0.0431], ["Si", 0.8733, 0.6214, 0.0437], ["Si", 0.0279, 0.2331, 0.9979], ["Si", 0.2289, 0.0193, 0.9943], ["Si", 0.9744, 0.7462, 0.9947], ["Si", 0.2728, 0.4998, 0.9979], ["Si", 0.4777, 0.2902, 0.9989], ["Si", 0.7761, 0.9712, 0.9971], ["Si", 0.5231, 0.7385, 0.0013], ["Si", 0.7249, 0.5186, 0.0036], ["Sr", 0.7129, 0.7634, 0.9257], ["Sc", 0.3445, 0.543, 0.6005], ["O", 0.5562, 0.8196, 0.8675], ["Sr", 0.2807, 0.0029, 0.5006], ["O", 0.381, 0.7315, 0.6338], ["O", 0.4818, 0.9574, 0.4672], ["Sc", 0.7512, 0.6589, 0.6011], ["Sc", 0.1983, 0.55, 0.7133], ["O", 0.2635, 0.8743, 0.7199], ["O", 0.5545, 0.147, 0.8058], ["O", 0.2866, 0.4731, 0.7817], ["O", 0.1523, 0.3641, 0.7163], ["O", 0.118, 0.6248, 0.4384], ["O", 0.987, 0.4125, 0.6289], ["Sc", 0.7309, 0.3972, 0.8316], ["O", 0.6046, 0.5394, 0.7201], ["Sc", 0.4166, 0.1243, 0.6038], ["Sc", 0.9547, 0.5627, 0.8418], ["O", 0.551, 0.2738, 0.9555], ["O", 0.4979, 0.8034, 0.9568], ["O", 0.0737, 0.6966, 0.8493], ["Sc", 0.6295, 0.2407, 0.7552], ["Sc", 0.6909, 0.1061, 0.6648], ["O", 0.49, 0.6611, 0.8002], ["O", 0.6326, 0.0713, 0.7254], ["O", 0.976, 0.0864, 0.5663], ["O", 0.8577, 0.4347, 0.8782], ["O", 0.5337, 0.8212, 0.7164], ["O", 0.2577, 0.3804, 0.5864], ["O", 0.7239, 0.4863, 0.6249], ["O", 0.3092, 0.9742, 0.6305], ["O", 0.1244, 0.1252, 0.9835], ["O", 0.4513, 0.3222, 0.7328], ["O", 0.406, 0.9277, 0.7927], ["Sc", 0.9692, 0.0844, 0.674], ["O", 0.3852, 0.4537, 0.8731], ["Sc", 0.2324, 0.8269, 0.6608], ["O", 0.3664, 0.6239, 0.721], ["O", 0.5991, 0.7757, 0.5527], ["O", 0.2836, 0.9639, 0.9519], ["Sc", 0.06, 0.5849, 0.6267], ["O", 0.5516, 0.2608, 0.6105], ["Sc", 0.5964, 0.6189, 0.517], ["O", 0.172, 0.8932, 0.5545], ["Sc", 0.7719, 0.5685, 0.7393], ["O", 0.6995, 0.874, 0.7953], ["O", 0.379, 0.3855, 0.4402], ["Sr", 0.9546, 0.8631, 0.8181], ["Sc", 0.5, 0.8587, 0.6075], ["O", 0.8754, 0.8649, 0.4317], ["O", 0.4146, 0.0392, 0.8681], ["O", 0.2571, 0.1393, 0.5634], ["O", 0.0084, 0.1487, 0.7308], ["O", 0.9066, 0.6928, 0.6291], ["Sc", 0.2809, 0.2936, 0.7543], ["O", 0.1781, 0.63, 0.5806], ["O", 0.8014, 0.2662, 0.4721], ["Sc", 0.4684, 0.5045, 0.7625], ["Sc", 0.5485, 0.9688, 0.8262], ["Sc", 0.4003, 0.7833, 0.7548], ["O", 0.5477, 0.552, 0.4628], ["O", 0.13, 0.9903, 0.8098], ["Sc", 0.1944, 0.3235, 0.6477], ["O", 0.7616, 0.9925, 0.5199], ["O", 0.6242, 0.6261, 0.9876], ["Sc", 0.1391, 0.0219, 0.5964], ["Sc", 0.8702, 0.8562, 0.4982], ["O", 0.4714, 0.4996, 0.6441], ["Sc", 0.9688, 0.3214, 0.7558], ["Sc", 0.5008, 0.3401, 0.6681], ["Sc", 0.6338, 0.3971, 0.5792], ["O", 0.0415, 0.4225, 0.8042], ["O", 0.6178, 0.3158, 0.8784], ["Sc", 0.4017, 0.8952, 0.9109], ["O", 0.9842, 0.0182, 0.4748], ["Sc", 0.5176, 0.6548, 0.6754], ["O", 0.8162, 0.9682, 0.6807], ["Sc", 0.6814, 0.7141, 0.8285], ["Sc", 0.9417, 0.8033, 0.685], ["Sc", 0.9519, 0.2538, 0.5937], ["Sc", 0.8755, 0.1342, 0.5179], ["Sc", 0.1507, 0.6616, 0.9066], ["O", 0.631, 0.1243, 0.4389], ["O", 0.4956, 0.5174, 0.5574], ["O", 0.099, 0.6862, 0.6827], ["O", 0.4744, 0.9938, 0.5586], ["Sc", 0.2083, 0.4226, 0.8367], ["O", 0.8916, 0.4455, 0.7166], ["O", 0.7946, 0.2949, 0.7831], ["O", 0.9441, 0.4851, 0.4659], ["O", 0.0171, 0.3188, 0.535], ["Sc", 0.8206, 0.381, 0.6633], ["O", 0.0934, 0.4909, 0.8876], ["Sc", 0.5905, 0.9295, 0.5182], ["O", 0.7965, 0.732, 0.7185], ["O", 0.3114, 0.7449, 0.89], ["Sr", 0.7542, 0.2254, 0.933], ["O", 0.2875, 0.2569, 0.8233], ["O", 0.9706, 0.2958, 0.956], ["O", 0.9592, 0.7395, 0.5284], ["O", 0.0878, 0.1775, 0.6341], ["O", 0.221, 0.5711, 0.9585], ["O", 0.6295, 0.7451, 0.6353], ["O", 0.222, 0.5075, 0.654], ["O", 0.8684, 0.8528, 0.984], ["Sc", 0.8625, 0.4103, 0.5131], ["O", 0.0671, 0.9309, 0.6544], ["Sr", 0.4145, 0.0377, 0.7031], ["Sc", 0.2908, 0.0613, 0.8171], ["O", 0.7758, 0.4627, 0.9598], ["Sc", 0.7019, 0.8923, 0.7305], ["O", 0.7261, 0.0141, 0.9524], ["O", 0.5945, 0.5828, 0.887], ["O", 0.9921, 0.6696, 0.95], ["O", 0.3828, 0.4021, 0.9818], ["O", 0.8271, 0.7251, 0.8621], ["Sc", 0.4748, 0.2734, 0.8402], ["Sc", 0.9503, 0.463, 0.9305], ["Sc", 0.4403, 0.6446, 0.8609], ["O", 0.9868, 0.8768, 0.7422], ["O", 0.2362, 0.2272, 0.4762], ["O", 0.2485, 0.7802, 0.4774], ["O", 0.3515, 0.2283, 0.6584], ["O", 0.6699, 0.2866, 0.6914], ["O", 0.5653, 0.3905, 0.8014], ["O", 0.5502, 0.0174, 0.6389], ["O", 0.7825, 0.5628, 0.8025], ["Sc", 0.1996, 0.2922, 0.5368], ["O", 0.7156, 0.758, 0.4733], ["O", 0.8464, 0.2013, 0.6452], ["Sc", 0.1228, 0.9938, 0.7476], ["Sc", 0.1377, 0.7359, 0.5317], ["Sc", 0.5263, 0.4341, 0.9152], ["O", 0.2713, 0.1147, 0.7548], ["O", 0.7888, 0.2833, 0.557], ["O", 0.7432, 0.5349, 0.5415]]}, "structure_after_r2scan": {"lattice_angstrom": [[10.88, 0.0, 0.0], [0.0, 10.88, 0.0], [0.0, 0.0, 32.019]], "sites_fractional": [["Si", 0.9713, 0.9788, 0.4239], ["Si", 0.2751, 0.2754, 0.4299], ["Si", 0.0121, 0.5217, 0.4229], ["Si", 0.223, 0.7261, 0.429], ["Si", 0.5274, 0.0211, 0.4242], ["Si", 0.7374, 0.2266, 0.4272], ["Si", 0.4811, 0.4827, 0.4237], ["Si", 0.7533, 0.7644, 0.4227], ["Si", 0.1261, 0.3737, 0.3856], ["Si", 0.3754, 0.1286, 0.3859], ["Si", 0.1266, 0.8757, 0.3854], ["Si", 0.37, 0.6263, 0.3845], ["Si", 0.6273, 0.3722, 0.3851], ["Si", 0.8733, 0.1251, 0.3819], ["Si", 0.6206, 0.8772, 0.3804], ["Si", 0.8681, 0.6237, 0.3817], ["Si", 0.0026, 0.2509, 0.341], ["Si", 0.2514, 0.0014, 0.3419], ["Si", 0.9985, 0.7518, 0.3406], ["Si", 0.2483, 0.4991, 0.3406], ["Si", 0.5014, 0.2496, 0.3409], ["Si", 0.7503, 0.9994, 0.3387], ["Si", 0.4953, 0.7477, 0.3403], ["Si", 0.7472, 0.4962, 0.34], ["Si", 0.125, 0.125, 0.2973], ["Si", 0.375, 0.375, 0.2973], ["Si", 0.125, 0.625, 0.2973], ["Si", 0.375, 0.875, 0.2973], ["Si", 0.625, 0.125, 0.2973], ["Si", 0.875, 0.375, 0.2973], ["Si", 0.625, 0.625, 0.2973], ["Si", 0.875, 0.875, 0.2973], ["Si", 0.0, 0.0, 0.2548], ["Si", 0.25, 0.25, 0.2548], ["Si", 0.0, 0.5, 0.2548], ["Si", 0.25, 0.75, 0.2548], ["Si", 0.5, 0.0, 0.2548], ["Si", 0.75, 0.25, 0.2548], ["Si", 0.5, 0.5, 0.2548], ["Si", 0.75, 0.75, 0.2548], ["Si", 0.125, 0.375, 0.2124], ["Si", 0.375, 0.125, 0.2124], ["Si", 0.125, 0.875, 0.2124], ["Si", 0.375, 0.625, 0.2124], ["Si", 0.625, 0.375, 0.2124], ["Si", 0.875, 0.125, 0.2124], ["Si", 0.625, 0.875, 0.2124], ["Si", 0.875, 0.625, 0.2124], ["Si", 0.0, 0.25, 0.1699], ["Si", 0.25, 0.0, 0.1699], ["Si", 0.0, 0.75, 0.1699], ["Si", 0.25, 0.5, 0.1699], ["Si", 0.5, 0.25, 0.1699], ["Si", 0.75, 0.0, 0.1699], ["Si", 0.5, 0.75, 0.1699], ["Si", 0.75, 0.5, 0.1699], ["Si", 0.125, 0.125, 0.1274], ["Si", 0.375, 0.375, 0.1274], ["Si", 0.125, 0.625, 0.1274], ["Si", 0.375, 0.875, 0.1274], ["Si", 0.625, 0.125, 0.1274], ["Si", 0.875, 0.375, 0.1274], ["Si", 0.625, 0.625, 0.1274], ["Si", 0.875, 0.875, 0.1274], ["Si", 0.0025, 0.9948, 0.0827], ["Si", 0.2523, 0.2494, 0.0838], ["Si", 0.0024, 0.4964, 0.084], ["Si", 0.2465, 0.7541, 0.0834], ["Si", 0.4991, 0.0035, 0.0826], ["Si", 0.7516, 0.2471, 0.0837], ["Si", 0.4972, 0.5042, 0.0867], ["Si", 0.7514, 0.7492, 0.0861], ["Si", 0.1318, 0.3775, 0.0403], ["Si", 0.3732, 0.1281, 0.0373], ["Si", 0.1231, 0.8684, 0.0355], ["Si", 0.3753, 0.63, 0.0433], ["Si", 0.6191, 0.3768, 0.0455], ["Si", 0.8792, 0.1227, 0.0395], ["Si", 0.6308, 0.875, 0.0432], ["Si", 0.8724, 0.6202, 0.0434], ["Si", 0.0279, 0.2312, 0.9989], ["Si", 0.2288, 0.0199, 0.9944], ["Si", 0.9745, 0.7457, 0.9951], ["Si", 0.2702, 0.4977, 0.9985], ["Si", 0.4757, 0.2899, 0.9996], ["Si", 0.776, 0.9698, 0.9985], ["Si", 0.5206, 0.7345, 0.0021], ["Si", 0.7228, 0.5176, 0.0034], ["Sr", 0.712, 0.7744, 0.9286], ["Sc", 0.347, 0.5294, 0.6012], ["O", 0.5467, 0.8117, 0.8694], ["Sr", 0.2818, 0.9955, 0.4992], ["O", 0.3791, 0.7189, 0.635], ["O", 0.485, 0.9551, 0.4676], ["Sc", 0.7459, 0.6394, 0.6016], ["Sc", 0.1955, 0.5395, 0.7106], ["O", 0.2594, 0.8654, 0.7196], ["O", 0.5818, 0.1263, 0.808], ["O", 0.2938, 0.4572, 0.7871], ["O", 0.1604, 0.3541, 0.7165], ["O", 0.1176, 0.6209, 0.438], ["O", 0.9872, 0.4019, 0.6298], ["Sc", 0.7269, 0.3917, 0.8334], ["O", 0.6054, 0.5296, 0.7235], ["Sc", 0.4197, 0.1071, 0.6042], ["Sc", 0.9732, 0.5254, 0.8393], ["O", 0.5474, 0.2723, 0.9556], ["O", 0.4912, 0.7979, 0.9573], ["O", 0.0677, 0.6764, 0.8477], ["Sc", 0.634, 0.2308, 0.7566], ["Sc", 0.689, 0.0959, 0.6644], ["O", 0.4818, 0.652, 0.8015], ["O", 0.6311, 0.0591, 0.7251], ["O", 0.983, 0.0839, 0.5632], ["O", 0.8609, 0.4258, 0.8787], ["O", 0.5271, 0.8076, 0.7171], ["O", 0.2667, 0.3651, 0.5876], ["O", 0.7212, 0.4668, 0.626], ["O", 0.3078, 0.964, 0.6302], ["O", 0.1244, 0.1254, 0.9829], ["O", 0.4525, 0.3072, 0.734], ["O", 0.4016, 0.9178, 0.793], ["Sc", 0.9676, 0.0713, 0.6722], ["O", 0.3834, 0.4589, 0.8777], ["Sc", 0.2297, 0.8177, 0.6601], ["O", 0.3618, 0.6088, 0.7231], ["O", 0.5994, 0.7554, 0.5541], ["O", 0.2837, 0.9679, 0.9513], ["Sc", 0.0604, 0.5726, 0.6242], ["O", 0.5621, 0.2407, 0.6132], ["Sc", 0.5978, 0.6001, 0.5184], ["O", 0.1738, 0.8827, 0.553], ["Sc", 0.7743, 0.5584, 0.7415], ["O", 0.6916, 0.8536, 0.7932], ["O", 0.3779, 0.3823, 0.4401], ["Sr", 0.9503, 0.8425, 0.8158], ["Sc", 0.5022, 0.8421, 0.6084], ["O", 0.8753, 0.8585, 0.4307], ["O", 0.4252, 0.042, 0.8669], ["O", 0.263, 0.1277, 0.5627], ["O", 0.0071, 0.1381, 0.7289], ["O", 0.9039, 0.6775, 0.6271], ["Sc", 0.2831, 0.2861, 0.7576], ["O", 0.1832, 0.6157, 0.5786], ["O", 0.8052, 0.258, 0.4719], ["Sc", 0.47, 0.4914, 0.7662], ["Sc", 0.5515, 0.9497, 0.8246], ["Sc", 0.393, 0.7707, 0.7555], ["O", 0.5445, 0.5456, 0.4635], ["O", 0.1237, 0.9766, 0.8098], ["Sc", 0.1993, 0.3089, 0.6485], ["O", 0.7613, 0.9755, 0.5215], ["O", 0.6207, 0.6231, 0.9867], ["Sc", 0.1409, 0.0119, 0.5945], ["Sc", 0.8743, 0.8451, 0.4973], ["O", 0.467, 0.4853, 0.6475], ["Sc", 0.9706, 0.3065, 0.7564], ["Sc", 0.505, 0.326, 0.6696], ["Sc", 0.6409, 0.3749, 0.5791], ["O", 0.057, 0.3921, 0.8049], ["O", 0.6219, 0.3064, 0.8803], ["Sc", 0.4004, 0.8914, 0.9116], ["O", 0.9806, 0.0101, 0.4745], ["Sc", 0.5144, 0.6411, 0.678], ["O", 0.8143, 0.9565, 0.6789], ["Sc", 0.6841, 0.7001, 0.8332], ["Sc", 0.9377, 0.7912, 0.6823], ["Sc", 0.9545, 0.2466, 0.5931], ["Sc", 0.8678, 0.1214, 0.5173], ["Sc", 0.1478, 0.6542, 0.9065], ["O", 0.6321, 0.1225, 0.4391], ["O", 0.5027, 0.4963, 0.5594], ["O", 0.0971, 0.6759, 0.6803], ["O", 0.4789, 0.9754, 0.5593], ["Sc", 0.228, 0.404, 0.8425], ["O", 0.8957, 0.4367, 0.7183], ["O", 0.7983, 0.2909, 0.7847], ["O", 0.9433, 0.4776, 0.4643], ["O", 0.0255, 0.3279, 0.5383], ["Sc", 0.8246, 0.3691, 0.6647], ["O", 0.0975, 0.4777, 0.8886], ["Sc", 0.592, 0.9085, 0.5178], ["O", 0.7963, 0.7186, 0.7172], ["O", 0.3044, 0.7453, 0.8898], ["Sr", 0.7541, 0.2211, 0.9369], ["O", 0.3016, 0.2396, 0.8271], ["O", 0.9686, 0.2944, 0.957], ["O", 0.9673, 0.7252, 0.5244], ["O", 0.0893, 0.167, 0.6332], ["O", 0.2181, 0.5679, 0.9586], ["O", 0.6276, 0.727, 0.6371], ["O", 0.2198, 0.4959, 0.6524], ["O", 0.8713, 0.8547, 0.9842], ["Sc", 0.8704, 0.4023, 0.5126], ["O", 0.0642, 0.9185, 0.651], ["Sr", 0.4122, 0.0281, 0.7047], ["Sc", 0.2853, 0.047, 0.8179], ["O", 0.7725, 0.4614, 0.9592], ["Sc", 0.6968, 0.8777, 0.7293], ["O", 0.722, 0.0097, 0.9536], ["O", 0.6034, 0.5732, 0.8815], ["O", 0.9921, 0.6694, 0.9502], ["O", 0.38, 0.4004, 0.9829], ["O", 0.8147, 0.753, 0.8661], ["Sc", 0.4872, 0.2284, 0.8456], ["Sc", 0.9484, 0.4609, 0.9317], ["Sc", 0.4379, 0.644, 0.8621], ["O", 0.987, 0.8663, 0.7391], ["O", 0.2362, 0.2232, 0.4759], ["O", 0.2529, 0.7735, 0.4761], ["O", 0.3559, 0.2138, 0.6584], ["O", 0.6759, 0.2763, 0.6937], ["O", 0.5642, 0.3702, 0.8033], ["O", 0.5489, 0.9999, 0.6403], ["O", 0.7932, 0.5577, 0.8053], ["Sc", 0.2042, 0.2833, 0.5373], ["O", 0.7148, 0.754, 0.473], ["O", 0.8463, 0.1903, 0.6442], ["Sc", 0.1196, 0.984, 0.7475], ["Sc", 0.1444, 0.7244, 0.5298], ["Sc", 0.5328, 0.4318, 0.9149], ["O", 0.2673, 0.1059, 0.7573], ["O", 0.7932, 0.269, 0.5557], ["O", 0.7473, 0.5196, 0.5426]]}, "definitions": "The barrier for holes is the channel's valence edge less the insulator's, and that for electrons is the insulator's conduction edge less the channel's. By our own rule, the glass's valence edge passes over one filled level for every 20 anions, which in oxides usually puts it 0.2 to 0.7 eV under the highest, and with nitrogen can put it further. Its conduction edge passes over up to as many empty levels that are spread over fewer than ten atoms.", "run_times": ["r²SCAN and HSE06 on the channel's crystal in our DFT code (8 atoms): 26 s on 16 vCPUs (Intel Xeon).", "melt, quench and vibrations of the glass with PET-MAD, 6 runs (103 atoms): 1,212 to 1,484 s each on 4 vCPUs (Intel Xeon).", "r²SCAN relaxation of the glass in our DFT code, 6 runs (103 atoms): 167 to 566 s each on 16 vCPUs (AMD EPYC, Intel Xeon).", "levels of the glass in our DFT code, once with HSE06 and twice with dielectric-dependent PBE0, 6 runs (103 atoms): 235 to 528 s each on 16 vCPUs (AMD EPYC, Intel Xeon).", "melt and quench of the insulator on the channel with PET-MAD, 10 runs (224 atoms): 611 to 2,261 s each on 16 vCPUs (AMD EPYC, Intel Xeon).", "r²SCAN relaxation of the stack in our DFT code, 10 runs (224 atoms): 129 to 383 s each on 16 vCPUs (AMD EPYC, Intel Xeon)."]}